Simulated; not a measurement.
{"formula": "HfS2", "space_group": "Fd-3m", "property": "point defect", "of": {"defect": "Fe on Hf's site"}, "method": {"name": "r²SCAN supercell at one k-point, searched from several starting structures in PBEsol, corrected for its size, and set against HSE06's band edges", "program": "VASP 6.6.1, with our DFT code for the band edges and the permittivity, and pydefect 0.10.1 for the correction", "known_error": "Twenty-nine levels of Ti to Cu, nearly all in tetrahedral semiconductors, were 0.2 eV from measured ones on average, but both in gaps of over 3.5 eV were 0.8 too high; formation energies were 0.5 eV off for Schottky and Frenkel pairs, nearly all in halides, and a like calculation of neutral oxygen vacancies was 0.8 eV off."}, "values": {"host_band_gap_eV": 1.43, "stable_charges": [3, 1, 0, -1, -2], "further_charges_may_be_stable": true, "transition_levels": [{"charges": "+3/+1", "above_valence_band_eV": 0.1, "below_conduction_band_eV": 1.33}, {"charges": "+1/0", "above_valence_band_eV": 0.44, "below_conduction_band_eV": 0.99}, {"charges": "0/-1", "above_valence_band_eV": 0.56, "below_conduction_band_eV": 0.87}, {"charges": "-1/-2", "above_valence_band_eV": 1.25, "below_conduction_band_eV": 0.18}], "formation_energy_with_fermi_level_at_valence_band_top_eV": {"+4": 1.77, "+3": 0.93, "+1": 1.14, "0": 1.58, "-1": 2.14, "-2": 3.39}, "formation_energy_with_fermi_level_in_mid_gap_eV": 1.42, "growth_for_these_energies": {"favours_the_defect": "most", "chemical_potentials_from_elements_at_0_K_eV": {"Fe": -0.79, "Hf": -4.62}, "in_equilibrium_with": ["solid FeS₂ from the Materials Project"]}, "unpaired_electrons": {"+3": 3, "+1": 3, "0": null, "-1": 5, "-2": 4}, "capture_of_a_carrier": {"charge_before": 1, "captures": "electron", "zero_phonon_line_eV": 0.99, "relaxation_energy_eV": 0.33, "mean_phonon_energy_meV": 29, "huang_rhys_factor": 11.1, "classical_barrier_to_nonradiative_capture_eV": 0.34, "emission_peak_if_radiative_eV": 0.67, "emission_width_at_300_K_eV": 0.32}}, "structure": {"origin_choice": 2, "cell": {"a": 10.359}, "sites": [["Hf", "16c", 0, 0, 0], ["S", "32e", 0.246, 0.246, 0.246]], "relaxed_in": "r²SCAN", "starting_structure": "a calculated one from the Alexandria database"}, "ground_state": {"method": "r²SCAN", "program": "our DFT code", "energy_above_hull_meV_per_atom": 9, "magnetic_order": "none"}, "notes_on_the_results": {"notes": ["Charges from +4 to −4 were calculated, in a supercell of 48 atoms whose images lie 10.4 Å apart. There, at one mean-value k-point, away from Γ, VASP relaxed 43 defect structures with PBEsol, and then, with r²SCAN, the best at each charge that the defect held. A relaxation stops, often at its first step in the second functional, once it is predicted to gain under 4 meV more in the first or 8 meV in the second, and that gain is counted. One that runs out of steps may have up to 50 meV left. The size correction (after Kumagai and Oba) uses a static permittivity of 34.", "Aligned by the mean electrostatic potential, HSE06's valence-band top lies 0.30 eV below r²SCAN's, and its conduction-band bottom 0.16 eV above r²SCAN's, whose gap is 0.98 eV with the supercell's settings. These values leave out spin–orbit coupling, which narrows the ground state's gap by 0.05 eV. Unless it is said below, a deep level stays put while those edges move, so its depth changes by that edge's shift.", "The level (+3/+1) takes more than one electron at once (negative U), and there the charge +2 lies 1.01 eV higher.", "At a charge of −2, with four unpaired electrons and 91% of the atoms' spin on one Fe, it has 6 S at 2.53 to 2.58 Å, where Hf had 6 S at 2.55 Å. At a charge of −1, with five unpaired electrons and 84% of the atoms' spin on one Fe, it has 6 S at 2.49 Å, where Hf had 6 S at 2.55 Å. At a charge of 0, with two unpaired electrons and 90% of the atoms' spin on one Fe, it has 6 S at 2.34 to 2.39 Å, where Hf had 6 S at 2.55 Å. At a charge of +1, with three unpaired electrons and 92% of the atoms' spin on one Fe, it has 6 S at 2.33 to 2.40 Å, where Hf had 6 S at 2.55 Å. At a charge of +3, with three unpaired electrons and 89% of the atoms' spin on one Fe, it has 6 S at 2.18 to 2.44 Å, where Hf had 6 S at 2.55 Å, and lies 0.4 Å off the site, and 2 S atoms have moved 0.7 Å towards the defect's site, and two S have formed a bond of 2.14 Å.", "At a charge of +1 the defect can capture an electron from the conduction-band bottom, which frees 0.99 eV. The atoms then move, by 2.0 amu^½ Å in mass-weighted distance, and give 0.33 eV to phonons, so the emission peaks at 0.67 eV. Of that relaxation, 0.19 eV is the correction for the cell's size, mostly for the ions' polarisation beyond it. The motion and its forces are only those within the cell. By the forces that set off that motion, the phonons' mean energy is 29 meV, and so the Huang–Rhys factor is 11. That makes the band 0.23 eV wide at half its height in the cold, and 0.32 eV at 300 K. The two states' parabolas cross 0.34 eV up, which is the classical barrier to capture without light. Any error in HSE06's gap passes into these energies. Stiff modes rule the phonons' mean energy, so the Huang–Rhys factor is a lower bound. This isn't the light of a transition within Fe's own d or f shells, which wasn't calculated. In our tests in GaN, this method's emission peaks were 0.15 to 0.9 eV too low.", "Where Fe has a partly filled d or f shell, its levels are less sure, since r²SCAN misplaces such a shell. The spin isn't settled, since with four unpaired electrons the charge of 0 lies only about 0.03 eV higher than with two. At a charge of +2 a state with four unpaired electrons lay lowest in PBEsol, but had some of its charge in a band. So the one that was kept, with no unpaired electrons, may be an excited state, and that charge more stable than it seems. At a charge of +4 a state with two unpaired electrons lay lowest in PBEsol, but had some of its charge in a band. So the one that was kept, with no unpaired electrons, may be an excited state, and that charge more stable than it seems. That near the valence-band top, and at so high a charge, (+3/+1) may not lie in the gap at all, given the error of the correction for the cell's size. That near the conduction-band bottom, and at so high a charge, (−1/−2) may not lie in the gap at all, given the error of the correction for the cell's size.", "With the Fermi level at the valence-band top, the formation energy is 2.04 eV at a charge of +2. By these runs that charge is never stable.", "At a charge of +4, where it isn't stable, the last carriers may be the band's own, which only so small a cell holds near the defect. The level (+3/+1) lies inside r²SCAN's own valence band, and would leave the gap if it moved with that edge to HSE06's. The charge 0 is stable by only 0.06 eV, which is within this method's error, so it may not be stable at all. Only the nearest neighbours are listed, so longer bonds may be left out.", "The remaining notes are on the crystal's structure and ground state.", "The crystal lies 9 meV per atom above another structure of this formula, one from the Materials Project in space group P-3m1.", "At its size, the gap in r²SCAN is typically 20 to 40% too narrow, by our tests, and can be under half the real one."]}, "run_times": {"this_property": ["Our DFT code, HSE06 single point (12 atoms, 4×4×4 k-mesh): 33 s on 16 vCPUs (AMD EPYC).", "Our DFT code, r²SCAN single point with band energies (12 atoms, 4×4×4 k-mesh, bands at 4 k-points): 11 s on 4 vCPUs (AMD EPYC).", "Our DFT code, r²SCAN DFPT Γ-point phonons, permittivity and Born charges with their ground state (12 atoms, 5×5×5 k-mesh, further k-points of its own for the field's response): 56 s on 16 vCPUs (AMD EPYC).", "pydefect, finite-size charge corrections, 53 runs: 2 to 4 s each on 4 vCPUs, summing to 2.5 min.", "Its runs, timed or not, include those on the perfect crystal, and any on an element, but not those behind its hull of competing phases."]}}